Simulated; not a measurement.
{"material": "amorphous Al₆₁Mg₂₃B₁₆ oxynitride with 47% N", "nominal_atomic_percent": {"Al": 28.75, "B": 7.54, "Mg": 10.84, "N": 24.85, "O": 28.02}, "how_its_cells_were_made": "The learned potential PET-MAD-S 1.6 cooled 6 melts of about 102 atoms (starting temperature 3300 to 3900 K) at 91 to 110 K/ps, with its pressure corrected to DFT's, to 45% of their starting temperature, and then to 300 K in a few ps. VASP, in r²SCAN+rVV10 without spin, then relaxed each glass's atoms and volume at 0 K. Springs kept the hot anions from pairing. So fast a quench leaves more disorder than a real glass has, and the composition may really crystallise or unmix.", "caution": "Some of these results are doubtful; see the notes after them.", "cell": "Number 2 of 6. One cell's values scatter about the glass's.", "atoms_in_the_cell": {"Al": 30, "B": 8, "Mg": 11, "N": 26, "O": 29}, "structure": {"method": "A learned potential's quench, last relaxed in r²SCAN+rVV10 by our DFT code.", "cubic_cell_side_angstrom": 10.483, "positions_angstrom": {"Al": [[3.6, 3.89, 5.38], [6.0, 3.37, 3.96], [8.01, 7.06, 1.74], [2.09, 2.88, 0.7], [5.0, 6.48, 4.52], [8.78, 10.46, 2.05], [3.79, 5.02, 10.0], [4.46, 7.67, 8.66], [2.97, 2.91, 7.96], [8.65, 2.28, 4.39], [1.54, 10.25, 1.28], [4.21, 9.92, 10.0], [0.72, 6.92, 4.87], [1.93, 9.58, 5.61], [2.91, 8.5, 3.15], [3.89, 4.29, 2.48], [2.66, 5.72, 7.07], [9.49, 9.91, 4.85], [7.11, 0.7, 10.02], [9.25, 5.0, 3.67], [8.09, 3.41, 8.91], [10.02, 1.52, 10.11], [1.67, 10.42, 8.67], [9.88, 4.61, 0.1], [7.92, 2.88, 1.53], [4.07, 0.19, 7.08], [10.11, 0.97, 6.96], [7.23, 0.3, 7.53], [8.28, 7.01, 4.98], [5.05, 1.48, 1.72]], "B": [[1.2, 7.74, 7.21], [6.47, 9.63, 2.37], [7.96, 4.36, 6.07], [0.53, 1.88, 5.03], [6.71, 5.07, 0.2], [9.66, 6.9, 10.22], [1.36, 4.18, 3.93], [6.86, 7.34, 6.87]], "Mg": [[1.42, 5.95, 1.69], [6.15, 2.59, 6.7], [9.25, 9.11, 8.23], [4.9, 7.02, 1.39], [6.96, 7.93, 9.76], [5.24, 2.6, 9.42], [9.41, 5.81, 7.4], [5.72, 5.18, 8.02], [0.03, 8.08, 2.46], [2.83, 1.59, 3.59], [5.23, 0.48, 4.66]], "N": [[0.57, 5.37, 3.7], [7.96, 4.18, 0.21], [9.77, 6.57, 1.14], [1.21, 2.74, 4.17], [5.31, 0.84, 0.0], [8.63, 0.6, 3.77], [2.08, 8.07, 4.68], [7.18, 1.86, 8.52], [8.88, 5.27, 5.46], [2.81, 1.15, 7.93], [9.71, 8.12, 4.48], [0.97, 6.49, 6.75], [7.55, 8.95, 1.89], [5.56, 4.49, 10.02], [4.57, 2.49, 4.73], [7.66, 4.48, 7.49], [8.46, 1.26, 0.71], [5.52, 10.47, 2.76], [6.71, 6.42, 0.69], [1.41, 9.01, 7.44], [6.07, 7.22, 7.98], [3.43, 6.17, 8.64], [3.53, 2.6, 1.84], [0.64, 0.44, 5.41], [7.32, 3.27, 5.22], [10.37, 0.44, 8.68]], "O": [[1.9, 7.86, 1.85], [5.79, 0.51, 6.57], [8.89, 3.41, 2.96], [4.67, 3.37, 7.63], [10.04, 5.88, 9.32], [0.92, 4.2, 0.93], [4.09, 5.63, 5.83], [2.34, 3.98, 6.7], [6.34, 2.66, 2.33], [9.85, 3.14, 9.39], [8.69, 10.35, 6.58], [2.43, 9.92, 10.24], [9.87, 2.38, 5.82], [3.47, 5.5, 1.24], [5.29, 4.97, 3.47], [8.25, 7.57, 6.85], [10.37, 9.81, 1.67], [7.35, 9.75, 8.95], [4.48, 7.58, 3.24], [3.54, 10.31, 5.46], [9.02, 7.98, 9.72], [4.81, 8.29, 10.36], [6.46, 7.14, 5.45], [4.2, 9.38, 8.25], [2.62, 10.28, 2.68], [2.89, 3.47, 9.66], [1.05, 1.45, 0.63], [2.76, 4.51, 3.86], [8.03, 6.27, 3.3]]}}, "density": {"method": "The volume that VASP's r²SCAN+rVV10 gave after the learned potential's quench.", "known_error": "It was 4% from the measured density (root mean square) in 45 oxide glasses and dense films.", "g_per_cm3": 2.87}, "thermal_conductivity": {"method": "Calculated by the harmonic theory of Allen and Feldman, in r²SCAN+rVV10 without spin, by our plane-wave PAW DFT code. That relaxed the cell's atoms again at its volume, to 0.003 eV/Å, and found its force constants by perturbation theory, at 500 eV and Γ. They were interpolated to 4×4×4 wavevectors, with the long-ranged forces of the Born charges. A mode's diffusivity sums its couplings to the others by the heat flux, and we gave that sum's delta function a Gaussian's standard deviation of 1.5 meV, which is four spacings of the lower half of the modes. The modes have Bose–Einstein statistics, and the structure is frozen at every temperature. Anharmonicity, the long free paths of sound waves, any electrons' heat and a film's interfaces are left out.", "known_error": "It usually reads low, and it failed its check on films. For about 55 bulk oxide glasses at room temperature, it gave a median 0.8 of the measured value, and 0.65 to 1.1 for eight in ten. About a quarter of those were measured as diffusivities, which we multiplied by our own heat capacities. For 19 oxide and nitride films the median was 0.8 too, but that range was 0.5 to 1.6, and it predicted the changes between one laboratory's films no better than assuming none. In–Zn and In–Ga–Zn oxides read 0.45 to 0.75, and no oxide of Hf or Zr could be checked. Other temperatures are nearly unchecked, and the cold values can be much lower still, as Si₃N₄'s was at 100 K.", "cautions": ["Some of these results are doubtful; see the notes after them."], "at_300_k_w_per_m_k": 1.33, "along_x_y_and_z_at_300_k_w_per_m_k": [1.26, 1.35, 1.36], "by_temperature_w_per_m_k": {"100 K": 0.54, "150 K": 0.838, "200 K": 1.06, "250 K": 1.21, "300 K": 1.33, "400 K": 1.47, "500 K": 1.55, "600 K": 1.6}, "notes_on_the_results": {"cautions": ["In this cell, halving or doubling the Gaussian changes the value at 100 K by 12%."]}}, "dielectric_response": {"method": "Perturbation theory in r²SCAN+rVV10 by our DFT code, on a shifted 2×2×2 mesh, with the ions' part from the harmonic modes at Γ. One soft mode can dominate that part in a cell.", "known_error": "These weren't themselves checked against measurements. In 356 oxide cells both constants were a median 2% above those of a method in VASP, whose static constant erred by about 25% against measured oxides. That one was 1.6 to 1.8 times too high for five of nine films with much La or Zr, and only 0.4 to 0.6 of the four highest measured constants, those of Nb₂O₅, SrTa₂O₆, LaLuO₃ and a bismuth borate.", "electronic_dielectric_constant": 3.39, "static_dielectric_constant": 8.92, "mean_born_charges_e": {"Al": 2.62, "B": 1.85, "Mg": 2.02, "N": -2.26, "O": -1.96}}, "notes_on_the_results": {"caution": ["In this cell, as last relaxed in r²SCAN+rVV10 by our DFT code, boron has only two neighbours within 2 Å at 2 of 8 sites. The learned potential's fast quench often leaves such atoms, which a real glass needn't have. In r²SCAN+rVV10, cells with them typically have a harmonic mode at 1,800 to 2,100 cm⁻¹, which cells without them lack."]}, "run_times": ["r²SCAN+rVV10 relaxation, perturbation theory with a field and Allen–Feldman sums in our DFT code (104 atoms): 365 s on 16 vCPUs (AMD EPYC)."]}